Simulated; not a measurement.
{"formula": "AgAuSe", "space_group": "Cmcm", "property": "spin–orbit splittings at the band edges", "method": {"name": "r²SCAN with spin–orbit coupling", "program": "dft", "known_error": "In our tests on 11 semiconductors with no atom heavier than tellurium, r²SCAN's split-off energies were typically 5% under the measured ones (in Carrier and Wei, arXiv:cond-mat/0403409), while its gaps are usually too narrow, and its spin splittings have had only one test against measurement (Sakano et al., arXiv:1205.3005)."}, "notes": ["The bands, and so the gap, were made self-consistent with spin–orbit coupling, with no atom moved.", "The crystal has an inversion, which with time reversal keeps every level twofold, so no band's spins are split.", "Coordinates of k are in the reciprocal axes of the conventional cell.", "The remaining notes are on the crystal's structure and ground state.", "r²SCAN puts Cu's and Ag's filled d levels too high, so such a compound's gap is typically 0.6 to 1.1 eV too narrow, and can close."], "values": {"r²SCAN_gap_without_the_coupling_eV": 0.65, "r²SCAN_gap_with_the_coupling_eV": 0.62, "valence_top_at": "Γ", "conduction_bottom_at": "near k = (0, 0.12, 0)", "valence_spin_splitting_meV": 0, "valence_spin_splitting_coefficient_α_eV_Å": 0, "conduction_spin_splitting_meV": 0, "conduction_spin_splitting_coefficient_α_eV_Å": 0}, "structure": {"cell": {"a": 4.632, "b": 8.324, "c": 7.41}, "sites": [["Ag", "4c", 0, 0.4753, 0.25], ["Au", "4a", 0, 0, 0], ["Se", "4c", 0, 0.8076, 0.25]], "relaxed_in": "r²SCAN", "starting_structure": "a calculated one from the Alexandria database"}, "ground_state": {"method": "r²SCAN", "program": "dft", "energy_above_hull_meV_per_atom": 22, "magnetic_order": "none"}, "notes_on_the_results": {"notes": ["Without the coupling, neither edge is a threefold level that lies clear of the other bands, so no split-off energy is given.", "The remaining notes are on the crystal's structure and ground state.", "Another structure of this formula, one from Alexandria in space group C2/m, lies 15 meV per atom below the crystal."]}, "run_times": {"this_property": ["r²SCAN+SOC single point with band energies (6 atoms, 108 k-points, with a search for the band edges over many further k-points): 9 s on 16 vCPUs (AMD EPYC)."]}}